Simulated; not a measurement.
{"subject": "A step of wet etching: the Si–H bond of SiH(SiH₃)F–H, attacked in water by HF, with 3 further water molecules", "context": "The cluster is a free molecule that stands for one site of silicon, with no lattice to hold it. The etchant is met in dilute HF. Clusters and etchants are crossed systematically, so this needn't be a workable etch, and one step's rate isn't a film's etch rate.", "cluster_smiles": "F[SiH:1]([SiH3])[H:2]", "etchant_smiles": "[FH:3]", "numbered_atoms": "1 is the centre, 2 leaves it, and 3 or an atom like it attacks. Protons on N, O, S and halogens are free to move, so the names are of the starting forms.", "total_charge": 0, "method": {"search": "A learned potential (OrbMol-v2), with a correction for the solvent that we fitted to DFT, searched at random for the complexes, intermediates and saddles, with protons passing directly or by way of the other molecules. It kept only paths on which the named etchant breaks the named bond, though a water may bind the centre too, and which leave the cluster's other bonds whole. So an attack by another of the molecules, on another bond or on a capping group may be faster. Most of that search ran on a quicker network that we taught to copy the potential, which then refined the lowest. All structures are closed shells, so no path by way of radicals, or of the solid's own electrons and holes, was searched.", "structures_and_vibrations": "B3LYP-D4 in PySCF, in a C-PCM continuum of water with SMD's radii (but at least 2 Å for metals), then converged the lowest candidates, followed each saddle downhill to both its ends by relaxations in short steps, and gave the vibrations, by differences of its forces. Its basis is def2-SVP on H to F, and def2-TZVP on heavier atoms without the main groups' f functions, with diffuse functions on N, chalcogens and halogens. Every structure, vibration and energy here is from DFT or beyond. ", "energies": "Final energies are single points by PySCF, in the def2-TZVPD basis with density fitting, in SMD's continuum of water at 25 °C, with SMD18's radii for Br and I and at least 2 Å for each metal. Elements past Kr have def2's scalar-relativistic core potentials, and there is no other relativity, no spin–orbit coupling and no counterpoise correction. The second continuum is C-PCM, with 1.2 times the van der Waals radii (1.32 Å for H, and at least 2.4 Å for metals) and no surface tensions. The values in a vacuum are on the same structures. There most ions with two or more negative charges don't bind their last electrons, which only the basis holds in. CCSD(T) is a composite estimate of its basis limit in a vacuum, with ωB97M-V's solvation energy added: Hartree–Fock in quadruple zeta, MP2's correlation extrapolated from triple and quadruple zeta (both by PySCF), and Psi4's DLPNO-CCSD(T) less its local MP2 in triple zeta, with its normal cut-offs, but for a tight one on pairs and looser ones on triples. The bases are jun-cc-pV(n+d)Z for H, B to F and Al to Cl, cc-pwCVnZ for the d block, and aug-cc-pwCVnZ less its highest diffuse shell for the heavier p block, with core potentials from Cu on. The d block's outer cores and the heavier p block's d shells are correlated, and other cores are frozen. On 14 small reactions of ours, the local approximation was 0.014 eV (0.6% of their mean size) from canonical CCSD(T) on average, and at most 0.04 eV (3%), and bound every complex a little too weakly.", "charges_and_bond_orders": "Charges, Wiberg's bond orders (both in intrinsic atomic orbitals) and frontier levels are ωB97M-V's in SMD. Atoms are numbered by their lines in that point's own structure, and angles are in degrees.", "free_energies": "A free energy adds to each method's energy the zero-point and thermal terms of a rigid rotor and harmonic oscillator, with Grimme's free-rotor entropy for soft modes, at 1 mol/L. Each state is the lowest arrangement that was found for it, with no symmetry number or entropy of conformers, so values are for one bond. Changes of conformer and of hydrogen bonds, the moves of protons away from an intermediate's centre or within the reactants' and products' complexes, and a metal's uptake of water are all taken to be fast.", "barriers_and_rates": "The barrier is the largest rise in free energy along the path, from the separate reactants, their complex, or any intermediate that is reached before that rise's top. B3LYP-D4, with estimated thermal terms, judges which minima off the path are so reached. But where such a minimum seemed deep enough to raise the barrier, and its way in lay within about 30 kJ/mol of that top, ωB97M-V at 25 °C settles it for all methods. Every method's barrier is along the path that is lowest by ωB97M-V, which needn't be its own lowest. Rates are Eyring's, with no tunnelling or recrossing. The continuum is that of pure water at 25 °C at every temperature, which is a rough stand-in for a hot or concentrated bath, and its own entropy is counted in the energy. Bringing molecules together costs a gas's entropy here, so a barrier from the separate reactants probably grows too fast with temperature, by roughly 15 kJ/mol in 100 K, and these rates give no reliable activation energy."}, "known_errors": "These calculations missed their check against measurements, in every method. On 31 measured rates of molecules in water, ωB97M-V's barriers are 13 kJ/mol (17%) off on average, which is over a hundredfold in rate. It orders 49 of 53 clearly different pairs of molecules' rates rightly, but its differences are about as far off as the measured ones are large. Against 19 etch rates of Si, Ge and their compounds, each taken as one site's barrier, it's 27 kJ/mol (30%) off, and orders only 16 of 21 clear pairs rightly, so it doesn't predict selectivities. Its 22 activation energies are 30 kJ/mol (51%) too low on average. No molecule tested an oxidation, fluoride's attack on Si, or any bond of Si or Ge but Si–O, and nothing tested HfO₂, ZrO₂, a low-k film or any III–V compound but AlN. For Si–Si and Si–H bonds, ωB97M-V's barriers are 4 kJ/mol (5%) off on average against five etch rates of silicon, in baths with no oxidant. In our own tests, three new searches in place of the one, with an earlier and less thorough way of following them up, moved 102 barriers by 4 kJ/mol (6%) on average, 13 of them by over 10, and by at most 26. Converging and vibrating the structures again in a triple-zeta basis on every atom moved 21 smaller cases' barriers by 1.2 kJ/mol (1.4%) on average, and by at most 4. The forces leave out the grid's response. Adding it, on a finer grid, moved 34 structures' free energies by 0.3 kJ/mol on average (0.4% of a typical barrier), and by at most 3.", "separate_reactants": {"about": "The zero of every level is the cluster alone at 1 mol/L, and the etchant together with its waters at 1 mol/L, each in the continuum.", "cluster": {"centre": "Si2", "centre's_charge": 0.93, "centre's_neighbours": [{"atoms": "Si2–H4", "group": "H, which leaves", "length_ang": 1.483, "bond_order": 0.92, "charge": -0.16}, {"atoms": "Si2–F1", "group": "F", "length_ang": 1.64, "bond_order": 0.6, "charge": -0.6, "hydrogen_bonds_accepted": 0, "angle_from_the_leaving_atom": 106}, {"atoms": "Si2–Si3", "group": "SiH₃", "length_ang": 2.348, "bond_order": 0.98, "charge": 0.37, "angle_from_the_leaving_atom": 113}, {"atoms": "Si2–H5", "group": "H", "length_ang": 1.483, "bond_order": 0.92, "charge": -0.16, "angle_from_the_leaving_atom": 110}], "highest_filled_eV": -10.294, "lowest_empty_eV": 0.876}, "etchant_with_its_waters": {"molecules": "HF + 3 H₂O", "highest_filled_eV": -11.694}}, "mechanism": "associative: the centre takes a new group, and the bond breaks afterwards", "lowest_path_found": [{"point": "the reactants' complex", "molecules": "Si₂H₅F + HF + 3 H₂O", "free_energy_at_25_C_kJ_per_mol": {"ωB97M-V": 25.9, "PBE0-D3(BJ)": 27.4, "r²SCAN-D4": 26.8, "LC-ωPBE-D3(BJ)": 26.9, "CCSD(T)": 30.7, "ωB97M-V in C-PCM": 27.7}, "energy_without_thermal_terms_by_ωB97M-V_kJ_per_mol": -24.9, "centre": "Si2", "centre's_charge": 0.9, "centre's_neighbours": [{"atoms": "Si2–H4", "group": "H, which leaves", "length_ang": 1.478, "bond_order": 0.92, "charge": -0.16}, {"atoms": "Si2–F1", "group": "F", "length_ang": 1.663, "bond_order": 0.55, "charge": -0.62, "hydrogen_bonds_accepted": 0, "angle_from_the_leaving_atom": 102}, {"atoms": "Si2–Si3", "group": "SiH₃", "length_ang": 2.348, "bond_order": 0.98, "charge": 0.36, "angle_from_the_leaving_atom": 116}, {"atoms": "Si2–H9", "group": "H", "length_ang": 1.479, "bond_order": 0.92, "charge": -0.17, "angle_from_the_leaving_atom": 113}]}, {"point": "saddle 1", "what": "Between the two ends of its descents, Si2–F5 forms and H13 moves from F5 to O6.", "unstable_mode_per_cm": "66i", "that_mode_mostly_changes": ["Si2–F5", "F5–H13", "O6–H13"], "free_energy_at_25_C_kJ_per_mol": {"ωB97M-V": 27.2, "PBE0-D3(BJ)": 27.9, "r²SCAN-D4": 22.7, "LC-ωPBE-D3(BJ)": 27.4, "CCSD(T)": 37.4, "ωB97M-V in C-PCM": 35.7}, "energy_without_thermal_terms_by_ωB97M-V_kJ_per_mol": -21.0, "note": "By ωB97M-V, with the thermal terms, it lies under a neighbouring minimum, and so is no barrier from that side.", "centre": "Si2", "centre's_charge": 0.91, "centre's_neighbours": [{"atoms": "Si2–H4", "group": "H, which leaves", "length_ang": 1.478, "bond_order": 0.92, "charge": -0.17}, {"atoms": "Si2–F1", "group": "F", "length_ang": 1.669, "bond_order": 0.54, "charge": -0.63, "hydrogen_bonds_accepted": 0, "angle_from_the_leaving_atom": 101}, {"atoms": "Si2–Si3", "group": "SiH₃", "length_ang": 2.346, "bond_order": 0.98, "charge": 0.36, "angle_from_the_leaving_atom": 116}, {"atoms": "Si2–F5", "group": "F", "length_ang": 2.424, "bond_order": 0.13, "charge": -0.59, "hydrogen_bonds_accepted": 2, "angle_from_the_leaving_atom": 78}, {"atoms": "Si2–H9", "group": "H", "length_ang": 1.478, "bond_order": 0.92, "charge": -0.17, "angle_from_the_leaving_atom": 114}], "other_changing_bonds": [{"atoms": "F5–H13", "length_ang": 1.205, "bond_order": 0.35}, {"atoms": "O6–H13", "length_ang": 1.15, "bond_order": 0.48}]}, {"point": "intermediate 1", "what": "an adduct", "molecules": "Si₂H₅F₂⁻ + H₃O⁺ + 2 H₂O", "free_energy_at_25_C_kJ_per_mol": {"ωB97M-V": 31.4, "PBE0-D3(BJ)": 32.5, "r²SCAN-D4": 26.8, "LC-ωPBE-D3(BJ)": 31.6, "CCSD(T)": 46.0, "ωB97M-V in C-PCM": 45.9}, "energy_without_thermal_terms_by_ωB97M-V_kJ_per_mol": -25.1, "centre": "Si2", "centre's_charge": 0.95, "centre's_neighbours": [{"atoms": "Si2–H4", "group": "H, which leaves", "length_ang": 1.484, "bond_order": 0.91, "charge": -0.19}, {"atoms": "Si2–F1", "group": "F", "length_ang": 1.735, "bond_order": 0.46, "charge": -0.68, "hydrogen_bonds_accepted": 0, "angle_from_the_leaving_atom": 94}, {"atoms": "Si2–Si3", "group": "SiH₃", "length_ang": 2.355, "bond_order": 0.96, "charge": 0.32, "angle_from_the_leaving_atom": 120}, {"atoms": "Si2–F5", "group": "F", "length_ang": 1.932, "bond_order": 0.31, "charge": -0.63, "hydrogen_bonds_accepted": 2, "angle_from_the_leaving_atom": 86}, {"atoms": "Si2–H9", "group": "H", "length_ang": 1.484, "bond_order": 0.91, "charge": -0.19, "angle_from_the_leaving_atom": 118}]}, {"point": "saddle 2", "what": "Between the two ends of its descents, Si2–H4 breaks and H14 moves from O6 to H4.", "unstable_mode_per_cm": "915i", "that_mode_mostly_changes": ["O6–H14", "H4–H14"], "free_energy_at_25_C_kJ_per_mol": {"ωB97M-V": 58.3, "PBE0-D3(BJ)": 51.4, "r²SCAN-D4": 39.8, "LC-ωPBE-D3(BJ)": 61.6, "CCSD(T)": 66.9, "ωB97M-V in C-PCM": 65.7}, "energy_without_thermal_terms_by_ωB97M-V_kJ_per_mol": 20.4, "centre": "Si2", "centre's_charge": 1.19, "centre's_neighbours": [{"atoms": "Si2–H4", "group": "H, which leaves", "length_ang": 1.787, "bond_order": 0.37, "charge": -0.29}, {"atoms": "Si2–F1", "group": "F", "length_ang": 1.657, "bond_order": 0.57, "charge": -0.59, "hydrogen_bonds_accepted": 1, "angle_from_the_leaving_atom": 86}, {"atoms": "Si2–Si3", "group": "SiH₃", "length_ang": 2.338, "bond_order": 0.94, "charge": 0.34, "angle_from_the_leaving_atom": 81}, {"atoms": "Si2–F5", "group": "F", "length_ang": 1.689, "bond_order": 0.5, "charge": -0.64, "hydrogen_bonds_accepted": 0, "angle_from_the_leaving_atom": 179}, {"atoms": "Si2–H9", "group": "H", "length_ang": 1.479, "bond_order": 0.87, "charge": -0.19, "angle_from_the_leaving_atom": 84}], "other_changing_bonds": [{"atoms": "H4–H14", "length_ang": 1.017, "bond_order": 0.39}, {"atoms": "O6–H14", "length_ang": 1.216, "bond_order": 0.43}]}, {"point": "the products' complex", "molecules": "Si₂H₆OF₂ + H₂ + 2 H₂O", "free_energy_at_25_C_kJ_per_mol": {"ωB97M-V": -67.8, "PBE0-D3(BJ)": -51.5, "r²SCAN-D4": -64.2, "LC-ωPBE-D3(BJ)": -59.0, "CCSD(T)": -64.2, "ωB97M-V in C-PCM": -68.5}, "energy_without_thermal_terms_by_ωB97M-V_kJ_per_mol": -97.4, "centre": "Si2", "centre's_charge": 1.3, "centre's_neighbours": [{"atoms": "Si2–H4", "group": "H₂, which leaves", "length_ang": 3.693, "bond_order": 0, "charge": 0.0}, {"atoms": "Si2–F1", "group": "F", "length_ang": 1.671, "bond_order": 0.54, "charge": -0.63, "hydrogen_bonds_accepted": 0}, {"atoms": "Si2–Si3", "group": "SiH₃", "length_ang": 2.343, "bond_order": 0.94, "charge": 0.33}, {"atoms": "Si2–F5", "group": "F", "length_ang": 1.645, "bond_order": 0.59, "charge": -0.58, "hydrogen_bonds_accepted": 1}, {"atoms": "Si2–O6", "group": "OH₂", "length_ang": 2.185, "bond_order": 0.27, "charge": -0.74, "hydrogen_bonds_accepted": 0}, {"atoms": "Si2–H9", "group": "H", "length_ang": 1.471, "bond_order": 0.88, "charge": -0.19}]}], "barrier": {"at_25_C_kJ_per_mol": {"ωB97M-V": 58.3, "PBE0-D3(BJ)": 51.4, "r²SCAN-D4": 39.8, "LC-ωPBE-D3(BJ)": 61.6, "CCSD(T)": 66.9, "ωB97M-V in C-PCM": 65.7}, "range_over_the_methods_kJ_per_mol": 27.1, "that_range_as_percent_of_ωB97M-V's_barrier": 46, "by_ωB97M-V_it_runs": "from the separate reactants to saddle 2", "its_parts_by_ωB97M-V_kJ_per_mol": {"energy_in_a_vacuum": 36.7, "the_continuum": -16.3, "zero_point_energy": -6.0, "thermal_enthalpy": 2.5, "minus_T_times_entropy": 41.4}, "the_same_rise_by_the_structures'_B3LYP-D4_kJ_per_mol": 70.2}, "rates": [{"celsius": 25, "barrier_by_ωB97M-V_kJ_per_mol": 58.3, "log10_of_the_rate_per_second_with_1_mol_per_L_of_etchant": {"ωB97M-V": 2.6, "PBE0-D3(BJ)": 3.8, "r²SCAN-D4": 5.8, "LC-ωPBE-D3(BJ)": 2.0, "CCSD(T)": 1.1, "ωB97M-V in C-PCM": 1.3}, "log10_of_the_dilute_rate_constant_from_the_separate_reactants_by_ωB97M-V_L_per_mol_s": 2.6}, {"celsius": 80, "barrier_by_ωB97M-V_kJ_per_mol": 66.6, "log10_of_the_rate_per_second_with_1_mol_per_L_of_etchant": {"ωB97M-V": 3.0, "PBE0-D3(BJ)": 4.0, "r²SCAN-D4": 5.7, "LC-ωPBE-D3(BJ)": 2.5, "CCSD(T)": 1.7, "ωB97M-V in C-PCM": 1.9}}], "net_reaction": {"about": "That bond's reaction with the neutral reagent, between separate molecules in the continuum with no explicit water, each at 1 mol/L but for water, which is pure. Against eight measured equilibria, ωB97M-V's net reactions are 28 kJ/mol (109%) too favourable for the four in which HF replaces a borate's OH, and 6 (47%) off on average for the rest. Against the NBS tables (Wagman et al., J. Phys. Chem. Ref. Data 11, Suppl. 2, 1982), ωB97M-V in SMD hydrates a lone HF 14 kJ/mol (43%) too weakly, and a water 4 kJ/mol (16%) too strongly, which by itself makes the side with HF too high.", "smiles": "F + F[SiH2][SiH3] >> F[SiH](F)[SiH3] + [H][H]", "free_energy_at_25_C_kJ_per_mol": {"ωB97M-V": -108.3, "PBE0-D3(BJ)": -98.9, "r²SCAN-D4": -114.7, "LC-ωPBE-D3(BJ)": -102.4, "CCSD(T)": -107.3, "ωB97M-V in C-PCM": -113.0}, "energy_without_thermal_terms_by_ωB97M-V_kJ_per_mol": -105.1}, "starts_in_the_search": 9769, "series": ["Si(SiH₃)–H, with H or F on the centre, in which what changes is the number of F groups on the centre", "SiH(SiH₃)F–H with each etchant"], "structures_ang": {"the separate cluster": ["F 0.768 0.328 -2.106", "Si 0.997 -0.154 -0.556", "Si -1.007 0.138 0.632", "H 2.106 0.674 -0.023", "H 1.417 -1.574 -0.622", "H -2.090 -0.667 0.011", "H -0.794 -0.316 2.031", "H -1.397 1.571 0.634"], "the reactants' complex": ["F 2.222 3.119 1.418", "Si 1.207 1.810 1.275", "Si 1.677 0.904 -0.840", "H 1.598 0.978 2.433", "F -1.852 -2.116 -1.780", "O -0.385 -0.248 1.167", "O -0.100 -2.582 -0.174", "O -2.524 0.233 -0.420", "H -0.128 2.425 1.428", "H 2.289 -0.443 -0.701", "H 2.629 1.776 -1.581", "H 0.434 0.778 -1.643", "H -1.207 -0.004 0.662", "H -1.095 -2.339 -1.137", "H -0.676 -0.398 2.080", "H 0.779 -2.630 -0.584", "H -0.093 -1.762 0.391", "H -2.385 1.021 -0.967", "H -2.390 -0.524 -1.028"], "saddle 1": ["F 1.652 3.212 -2.236", "Si 1.339 1.715 -1.566", "Si -0.144 2.163 0.196", "H 0.775 0.988 -2.723", "F 0.935 -0.481 -0.623", "O -1.109 -1.542 -1.109", "O 0.827 -1.309 1.966", "O -1.625 -2.300 1.297", "H 2.696 1.271 -1.187", "H -0.482 3.612 0.258", "H 0.460 1.777 1.498", "H -1.409 1.403 0.018", "H -0.112 -1.005 -0.912", "H -1.764 -0.883 -1.397", "H -1.410 -1.886 -0.191", "H 0.983 -0.942 1.067", "H 0.792 -0.534 2.548", "H -0.759 -1.998 1.677", "H -1.644 -3.262 1.418"], "intermediate 1": ["F -1.477 -3.230 -1.838", "Si -0.776 -2.190 -0.638", "Si -0.628 -0.285 -2.015", "H 0.413 -3.057 -0.446", "F 0.004 -1.065 0.725", "O -1.159 1.074 1.743", "O 0.886 2.412 1.209", "O 2.228 0.369 0.641", "H -1.918 -2.340 0.297", "H -1.343 0.874 -1.408", "H -1.188 -0.482 -3.382", "H 0.793 0.135 -2.181", "H 1.476 -0.276 0.623", "H -0.830 0.195 1.422", "H -1.302 0.974 2.697", "H 0.724 2.974 0.430", "H -0.021 1.929 1.461", "H 2.596 0.366 -0.257", "H 1.522 1.623 0.918"], "saddle 2": ["F 0.280 1.848 -1.021", "Si 0.734 0.553 -1.948", "Si -0.700 -1.293 -1.995", "H 1.222 -0.230 -0.417", "F 0.281 1.317 -3.384", "O 0.829 -0.017 1.770", "O -0.053 2.483 1.713", "O -1.244 -1.611 2.251", "H 2.182 0.498 -2.244", "H -1.624 -1.204 -0.830", "H -1.522 -1.437 -3.228", "H 0.126 -2.519 -1.829", "H -1.720 -1.753 1.416", "H 1.044 -0.129 0.579", "H 0.051 -0.622 1.964", "H 0.560 3.151 2.059", "H 0.032 2.539 0.743", "H 0.497 0.926 1.866", "H -0.975 -2.499 2.535"], "the products' complex": ["F -2.421 1.731 -0.844", "Si -1.752 0.259 -0.421", "Si -0.188 0.007 -2.147", "H 1.063 2.644 -0.262", "F -1.174 0.768 1.033", "O -0.970 -1.693 0.171", "O 1.486 -1.835 1.156", "O 1.523 0.768 1.988", "H -3.008 -0.497 -0.299", "H -0.090 1.233 -2.978", "H 1.152 -0.309 -1.589", "H -0.616 -1.121 -3.017", "H 0.589 0.937 1.771", "H 0.648 3.020 -0.777", "H -0.038 -1.768 0.540", "H -1.546 -2.166 0.794", "H 1.618 -0.909 1.481", "H 1.582 0.885 2.949", "H 2.141 -1.954 0.450"]}, "run_times": ["search by a learned potential (OrbMol-v2) plus a model of solvation, 2 runs (11 to 19 atoms): 238 to 1,047 s each on 16 vCPUs (AMD EPYC, Intel Xeon).", "convergence of saddles, with the descents to their ends, by B3LYP-D4 in C-PCM water, in PySCF, 2 runs (19 atoms): 309 to 324 s each on 8 vCPUs (AMD EPYC).", "relaxation of the lowest candidates by B3LYP-D4 in C-PCM water, in PySCF, 3 runs (19 atoms): 211 to 218 s each on 8 vCPUs (AMD EPYC).", "vibrations by B3LYP-D4 in C-PCM water, in PySCF, 5 runs (19 atoms): 199 to 283 s each on 16 vCPUs (AMD EPYC, Intel Xeon).", "search by a learned potential (OrbMol-v2) plus a model of solvation, 4 runs (2 to 8 atoms): 11 to 25 s each on 4 vCPUs (AMD EPYC).", "relaxation of the lowest candidates by B3LYP-D4 in C-PCM water, in PySCF, 5 runs (2 to 11 atoms): 12 to 117 s each on 4 vCPUs (AMD EPYC).", "vibrations by B3LYP-D4 in C-PCM water, in PySCF, 5 runs (2 to 11 atoms): 4 to 113 s each on 4 vCPUs (AMD EPYC).", "def2-TZVPD single points in PySCF, in four functionals in SMD water, and in ωB97M-V also in C-PCM and a vacuum, 10 runs (2 to 19 atoms): 5 to 355 s each on 4 vCPUs (AMD EPYC)."]}